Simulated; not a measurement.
{"formula": "Tl2U3SbO12", "space_group": "C2/m", "property": "relaxed structure and formation energy", "method": {"name": "r²SCAN+U (U = 1 eV on uranium)", "program": "dft", "known_error": "On oxides and halides of Ce and uranium in our tests, it missed measured formation enthalpies by 0.04 eV per atom on average. Its competing phases and elements may have used any of our builds."}, "notes": ["A learned potential took the relaxation's first steps, and DFT finished it. No distortion of lower symmetry was looked for, except any that an order of spins or orbitals brings, so the crystal may be unstable against one.", "The values with spin–orbit coupling rest on a further run, with no atom moved and the spins started along c. All the others leave it out.", "The energies of the metals with a U, and of O₂, F₂ and Cl₂, each have a shift that is fitted to measured formation enthalpies.", "A label such as U1 counts that element's sites, in the structure's order.", "Our list of phases has no other structure of this formula, so none was compared.", "The moments on uranium are the spins alone, without the orbital moment, which opposes the spin and is usually as large or larger. The real moments on uranium, and their order, may be quite different, or they may vanish.", "Uranium has no stable isotope, so this crystal is radioactive.", "The formation energy isn't corrected for spin–orbit coupling.", "In our tests on UO₂, CeO₂ and CeF₃, the gap in r²SCAN+U was about 1 to 3 eV too narrow (against the measured gaps in Chen and Kaltsoyannis, J. Phys. Chem. C 126, 11426, 2022; Lukens et al., Chemical Science, 2023; and Itoh et al., Journal of Luminescence, 2009).", "With spin–orbit coupling a gap in r²SCAN+U is usually too narrow, so it needn't be nearer the real one than the gap without.", "r²SCAN+U can choose the wrong magnetic order, or give one to a crystal that really has none.", "With a U, an order of the f orbitals can distort a crystal far more than it really does."], "caution": "Some of these results are doubtful; see the notes after them.", "values": {"formation_energy_eV_per_atom": -2.562, "energy_above_hull_meV_per_atom": 36, "band_gap_eV": 1.49, "gap_is_direct": true, "least_direct_gap_eV": 1.49, "density_g_per_cm3": 7.07, "volume_Å3_per_atom": 18.74, "magnetic_order": "ferromagnetic", "kind_of_order_is_decided_in_this_method": false, "net_moment_μB_per_formula_unit": 1.0, "band_gap_with_spin_orbit_eV": 1.16, "dimensions_of_bonding": 3, "is_polar": false, "nearest_neighbours_Å": {"Sb–O": 1.98, "U–O": 2.06, "Tl–O": 2.76}, "neighbours": {"Tl": "6 O at 2.76 to 3.09 Å", "U1": "6 O (2 at 2.10 and 4 at 2.17 Å) [UO₆ octahedron]", "U2": "6 O (2 at 2.06, 2 at 2.07 and 2 at 2.11 Å) [UO₆ octahedron, angles 85 to 95°]", "Sb": "6 O at 1.98 Å [SbO₆ octahedron]", "O1 and O3": "1 Sb at 1.98 Å, 1 U at 2.07 to 2.10 Å and 1 Tl at 2.76 to 3.03 Å", "O2 and O4": "2 U at 2.06 to 2.17 Å (139 to 142° apart) and 1 Tl at 3.02 to 3.09 Å"}, "shortest_distances_of_other_pairs_Å": {"Tl–Sb": 3.65, "Tl–U": 3.8, "U–Sb": 3.85, "U–U": 3.96}, "lowest_mixture_of_other_formulas": [{"formula": "Tl2U2O7", "space_group": "Imma", "share_of_atoms": 0.611, "formation_energy_eV_per_atom": -2.617, "structure_is_by_analogy": true}, {"formula": "USbO5", "space_group": "C2/c", "share_of_atoms": 0.389, "formation_energy_eV_per_atom": -2.57, "structure_is_from": "the Materials Project"}], "energy_above_that_mixture_meV_per_atom": 36}, "structure": {"cell": {"a": 13.171, "b": 7.969, "c": 7.702, "beta": 123.42}, "sites": [["Tl", "4i", 0.3084, 0, 0.9672], ["U", "2a", 0, 0, 0], ["U", "4f", 0.25, 0.25, 0.5], ["Sb", "2c", 0, 0, 0.5], ["O", "4i", 0.0613, 0, 0.7993], ["O", "4i", 0.3119, 0, 0.569], ["O", "8j", 0.1234, 0.1741, 0.5633], ["O", "8j", 0.1319, 0.1929, 0.1905]], "relaxed_in": "r²SCAN+U (U = 1 eV on uranium)", "before_relaxation": {"source": "a calculated one from the Alexandria database", "space_group": "R-3m", "cell": {"a": 7.915, "c": 18.648}, "sites": [["Tl", "6c", 0, 0, 0.3883], ["U", "9d", 0.5, 0, 0.5], ["Sb", "3a", 0, 0, 0], ["O", "18h", 0.1205, 0.8795, 0.939], ["O", "18h", 0.1291, 0.8709, 0.19]]}}, "notes_on_the_results": {"notes": ["The hull is built from a list of measured and predicted phases of these elements, in the same method. Most of those were relaxed by a learned potential and then loosely by DFT, which in a few left the potential's cell as it was. Where a further search of such a phase's structure and magnetic order ended lower and lowers the hull, that result counts.", "The crystal's relaxation moved far from the starting structure.", "The crystal's relaxation began in space group R-3m with 18 atoms in the primitive cell, and didn't keep that symmetry.", "Through its 6 O, Tl shares faces with 2 U and 1 Sb, and corners with 3 U. Through its 6 O, U1 shares corners with 6 Tl, 4 U (U–O–U 139°) and 2 Sb. Through its 6 O, U2 shares faces with 2 Tl, and corners with 4 U (U–O–U 139 to 142°) and 2 Sb. Through its 6 O, Sb shares faces with 2 Tl, and corners with 6 U.", "The formation energy is relative to hcp Tl, uranium's fitted energy, rhombohedral Sb and O₂'s fitted energy.", "The magnetic order is undecided, since the lowest states are too close to rank with confidence. The spins lie 7.7 Å or more apart and hardly couple, so they would be paramagnetic at all but the lowest temperatures.", "Occupations of the f shells' natural orbitals, out of 1 for each spin, with U = 1 eV on uranium: U1, majority 0.99, 0.25, 0.21, 0.19, 0.09, 0.08, 0.07 and minority 0.19, 0.16, 0.15, 0.09, 0.08, 0.07, 0.00; U2, 0.30, 0.28, 0.25, 0.15, 0.13 × 2, 0.00 in both spins. These 5f orbitals are found without spin–orbit coupling, which would mix them, so the real states are combinations of them.", "The electrons with a U may settle in several states, and this is the lowest that a search found in this cell. The orbitals with a U have less symmetry than the starting structure, and the atoms were free to follow.", "The band gap is direct, at the zone-boundary point k = (0, 0, 0.5). Both edges of the gap belong to the majority spin. Here k is in the reciprocal axes of the conventional cell."]}, "run_times": {"relaxation_and_ground_state": ["The learned potential PET-OMat, first guess at the structure, which DFT may not use (18 atoms): 14 s on 4 vCPUs (Intel Xeon).", "r²SCAN+U single point, 11 runs (18 atoms): from 45 s (16 k-points, spin-polarised, light settings) to 93 s (3×3×3 k-mesh, spin-polarised) on 4 vCPUs (Intel Xeon), summing to 12 min.", "r²SCAN+U single point, 9 runs (spin-polarised): from 30 s (36 atoms, 15 k-points, light settings) to 2.1 min (36 atoms, 64 k-points) on 16 vCPUs (Intel Xeon), summing to 9.2 min.", "r²SCAN+U search for the lowest filling of the orbitals, 3 runs (18 atoms, 2×2×2 k-mesh, spin-polarised, light settings): 42 s to 9.7 min each on 4 vCPUs (Intel Xeon), summing to 18 min.", "r²SCAN+U relaxation, 3 runs (18 atoms, spin-polarised): from 5.8 min (60 k-points, 16 steps) to 13 min (60 k-points, 17 steps) on 16 vCPUs (Intel Xeon), summing to 25 min.", "r²SCAN+U single point with band energies, 3 runs (18 atoms, spin-polarised): from 51 s (24 k-points, bands at 13 k-points) to 95 s (128 k-points, bands at 33 k-points) on 16 vCPUs (Intel Xeon), summing to 3.4 min.", "r²SCAN+U+SOC single point with band energies, 2 runs (18 atoms, 24 k-points): 2.5 min (bands at 13 k-points) and 9.2 min (with a search for the band edges over many further k-points) on 16 vCPUs (Intel Xeon).", "Together these used 15 vCPU-hours."]}}